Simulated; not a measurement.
{"formula": "Zr6Co2Ir", "space_group": "Immm", "property": "relaxed structure and formation energy", "method": {"name": "r²SCAN", "program": "dft", "known_error": "On alloys and other crystals with few anions or none in our tests, it missed measured formation enthalpies by 0.05 eV per atom and volumes by 1.5% on average. Its competing phases and elements may have used any of our builds. Put on one zero, their energies agreed within 0.13 meV per atom in nine of ten, but about one magnetic run in fifty ended in another state."}, "notes": ["A learned potential took the relaxation's first steps, and DFT finished it. No distortion of lower symmetry was looked for, except any that an order of spins or orbitals brings, so the crystal may be unstable against one.", "The values with spin–orbit coupling rest on a further run, with no atom moved. All the others leave it out.", "The hull is built from a list of measured and predicted phases of these elements, in the same method. Most of those were relaxed by a learned potential and then loosely by DFT, which in a few left the potential's cell as it was.", "In our tests the cohesive energies of 22 transition metals missed by 0.4 eV per atom on average, and a compound carries its elements' errors in proportion.", "The states at the Fermi level are averaged over about 0.1 eV.", "A label such as Zr1 counts that element's sites, in the structure's order.", "The formation energy is relative to ω-Zr (lower in r²SCAN than its usual form), ferromagnetic fcc Co (lower in r²SCAN than its usual form) and fcc Ir.", "Our list of phases has no other structure of this formula, so none was compared.", "r²SCAN puts the magnetic metals Cr, Fe and Co too low in energy beside many of their compounds, so one that has been made can seem unstable, most of all where that element is among its competing phases. In our tests, the formation energies of CoSb, Co₂P, Zr₂Co, HfCo₂, FeGe, FeSi and Cr₃Si lay about 0.1 to 0.2 eV per atom above measured ones, but those of Pt's alloys with Cr or Fe (CrPt₃, FePt, FePt₃ and Fe₃Pt) lay about as far below."], "values": {"formation_energy_eV_per_atom": -0.345, "energy_above_hull_meV_per_atom": 51, "cohesive_energy_eV_per_atom": 5.98, "band_gap_eV": 0.0, "states_at_fermi_level_per_eV_per_atom": 0.87, "unenhanced_sommerfeld_coefficient_mJ_per_K2_per_mol_of_atoms": 2.06, "density_g_per_cm3": 8.34, "volume_Å3_per_atom": 18.97, "magnetic_order": "none", "formation_energy_with_spin_orbit_eV_per_atom": -0.347, "band_gap_with_spin_orbit_eV": 0.0, "states_at_fermi_level_with_spin_orbit_per_eV_per_atom": 0.87, "dimensions_of_bonding": 3, "is_polar": false, "nearest_neighbours_Å": {"Co–Co": 2.46, "Zr–Co": 2.47, "Zr–Ir": 2.73}, "neighbours": {"Zr1": "2 Co at 2.54 and 2.92 Å, 2 Ir at 2.73 and 2.91 Å and 9 Zr at 3.19 to 3.33 Å", "Zr2": "3 Co (1 at 2.47 and 2 at 2.67 Å), 1 Ir at 3.03 Å and 10 Zr at 3.10 to 3.43 Å", "Zr3": "3 Co (2 at 2.69 and 1 at 2.89 Å), 2 Ir at 2.97 and 3.30 Å and 10 Zr at 3.14 to 3.60 Å", "Co1": "8 Zr (2 at 2.54, 4 at 2.67 and 2 at 2.89 Å), 1 Co at 2.68 Å and 1 Ir at 3.00 Å", "Co2": "1 Co at 2.46 Å and 8 Zr (2 at 2.47, 4 at 2.69 and 2 at 2.92 Å)", "Ir1": "12 Zr (4 at 2.91, 4 at 3.03 and 4 at 3.30 Å) [icosahedron]", "Ir2": "8 Zr (4 at 2.73 and 4 at 2.97 Å) and 2 Co at 3.00 Å"}, "lowest_mixture_of_other_formulas": [{"formula": "ZrCo", "space_group": "Pm-3m", "share_of_atoms": 0.444, "formation_energy_eV_per_atom": -0.318, "structure_is_from": "the Materials Project"}, {"formula": "Zr2Ir", "space_group": "Pnma", "share_of_atoms": 0.333, "formation_energy_eV_per_atom": -0.765, "structure_is_from": "Alexandria"}, {"formula": "Zr", "share_of_atoms": 0.222}], "energy_above_that_mixture_meV_per_atom": 51}, "structure": {"cell": {"a": 8.64, "b": 8.681, "c": 9.106}, "sites": [["Zr", "8l", 0, 0.308, 0.2376], ["Zr", "8m", 0.1986, 0, 0.1703], ["Zr", "8n", 0.2914, 0.319, 0], ["Co", "4g", 0, 0.1544, 0], ["Co", "4i", 0, 0, 0.3652], ["Ir", "2b", 0, 0.5, 0.5], ["Ir", "2d", 0.5, 0, 0.5]], "relaxed_in": "r²SCAN", "before_relaxation": {"source": "a calculated one from the Alexandria database", "space_group": "Immm", "cell": {"a": 8.649, "b": 8.705, "c": 9.154}, "sites": [["Zr", "8l", 0, 0.3085, 0.2422], ["Zr", "8m", 0.1999, 0, 0.1718], ["Zr", "8n", 0.2869, 0.3166, 0], ["Co", "4g", 0, 0.1528, 0], ["Co", "4i", 0, 0, 0.3684], ["Ir", "2b", 0, 0.5, 0.5], ["Ir", "2d", 0.5, 0, 0.5]]}}, "notes_on_the_results": {"notes": ["No lower state came from starting with parallel or opposed spins."]}, "run_times": {"relaxation_and_ground_state": ["The learned potential PET-OMat, first guess at the structure, which DFT may not use (18 atoms): 9 s on 4 vCPUs (AMD EPYC).", "r²SCAN single point, 3 runs (18 atoms): from 15 s (96 k-points, light settings) to 25 s (3×3×3 k-mesh, spin-polarised) on 4 vCPUs (AMD EPYC), summing to 60 s.", "r²SCAN single point, 14 runs: from 13 s (18 atoms, 108 k-points, spin-polarised, light settings) to 43 s (36 atoms, 48 k-points, spin-polarised, light settings) on 16 vCPUs, summing to 5.5 min.", "r²SCAN relaxation (18 atoms, 108 k-points, 8 steps): 27 s on 16 vCPUs (AMD EPYC).", "r²SCAN single point with band energies (18 atoms, 5×5×5 k-mesh, bands at 153 k-points): 27 s on 16 vCPUs (AMD EPYC).", "r²SCAN single point with density of states (18 atoms, 4×4×4 k-mesh, 8×8×8 k-mesh for the density of states): 16 s on 16 vCPUs (AMD EPYC).", "r²SCAN+SOC single point with density of states (18 atoms, 4×4×4 k-mesh, 8×8×8 k-mesh for the density of states): 95 s on 16 vCPUs (AMD EPYC).", "Together these used 2.3 vCPU-hours."]}}